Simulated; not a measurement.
{"formula": "K3GeSe3", "space_group": "C2/m", "property": "relaxed structure and formation energy", "method": {"name": "r²SCAN+rVV10", "program": "dft", "known_error": "On compounds with a large volume per atom in our tests, it missed measured formation enthalpies by 0.06 eV per atom and volumes by 1.7% on average. Its competing phases and elements may have used one too. Put on one zero, their energies agreed within 0.13 meV per atom in nine of ten, but about one magnetic run in fifty ended in another state."}, "notes": ["A learned potential took the relaxation's first steps, and DFT finished it. No distortion of lower symmetry was looked for, except any that an order of spins or orbitals brings, so the crystal may be unstable against one.", "The hull is built from a list of measured and predicted phases of these elements, in the same method. Most of those were relaxed by a learned potential and then loosely by DFT, which in a few left the potential's cell as it was.", "A label such as K1 counts that element's sites, in the structure's order.", "The formation energy is relative to bcc K, diamond Ge and trigonal Se.", "The relaxed crystal is itself among the listed phases, one from the Materials Project.", "The gap in r²SCAN+rVV10 is typically 20 to 30% too narrow, by our tests."], "caution": "Some of these results are doubtful; see the notes after them.", "values": {"formation_energy_eV_per_atom": -1.169, "energy_above_hull_meV_per_atom": 0, "cohesive_energy_eV_per_atom": 3.3, "band_gap_eV": 2.31, "gap_is_direct": false, "least_direct_gap_eV": 2.35, "density_g_per_cm3": 3.29, "volume_Å3_per_atom": 30.8, "magnetic_order": "none", "dimensions_of_bonding": 3, "is_polar": false, "nearest_neighbours_Å": {"Ge–Se": 2.36, "K–Se": 3.24}, "neighbours": {"K1": "6 Se (2 at 3.28, 2 at 3.39 and 2 at 3.60 Å)", "K2": "6 Se (4 at 3.24 and 2 at 3.45 Å)", "K3": "6 Se at 3.37 to 3.46 Å [distorted KSe₆ trigonal prism]", "Ge": "3 Se (2 at 2.36 and 1 at 2.37 Å) and 1 Ge at 2.47 Å [GeSe₃, with angles of 110°]", "Se1": "1 Ge at 2.37 Å and 6 K at 3.37 to 3.45 Å", "Se2": "1 Ge at 2.36 Å and 6 K at 3.24 to 3.60 Å"}, "shortest_distances_of_other_pairs_Å": {"K–K": 3.66, "K–Ge": 3.79}, "lowest_mixture_of_other_formulas": [{"formula": "K4GeSe4", "space_group": "P-43n", "share_of_atoms": 0.964, "formation_energy_eV_per_atom": -1.191, "structure_is_from": "the Materials Project"}, {"formula": "Ge", "share_of_atoms": 0.036}], "energy_above_that_mixture_meV_per_atom": -20}, "measured": ["Measured on K6Ge2Se6 (phase not stated): density 3.23 g/cm³ (single crystal, directly measured).", "Measured on K6Ge2Se6 (phase not stated): density 3.21 g/cm³ (single crystal, calculated from X-ray cell)."], "structure": {"cell": {"a": 9.008, "b": 12.758, "c": 8.384, "beta": 116.49}, "sites": [["K", "4e", 0.25, 0.25, 0], ["K", "4h", 0, 0.1617, 0.5], ["K", "4i", 0.2887, 0, 0.3189], ["Ge", "4i", 0.3835, 0, 0.8483], ["Se", "4i", 0.1286, 0, 0.8673], ["Se", "8j", 0.0986, 0.3484, 0.3032]], "relaxed_in": "r²SCAN+rVV10", "before_relaxation": {"source": "a calculated one from the Materials Project", "space_group": "C2/m", "cell": {"a": 9.077, "b": 12.907, "c": 8.467, "beta": 116.59}, "sites": [["K", "4e", 0.25, 0.25, 0], ["K", "4h", 0, 0.1629, 0.5], ["K", "4i", 0.289, 0, 0.3183], ["Ge", "4i", 0.384, 0, 0.8487], ["Se", "4i", 0.1305, 0, 0.8673], ["Se", "8j", 0.0986, 0.3501, 0.3027]]}}, "notes_on_the_results": {"notes": ["Learned potentials relaxed some other structures of this formula and put them higher, and DFT didn't calculate them, so one may still be lower. The nearest is in space group P2_1/c, and is estimated to lie about 5 meV per atom higher.", "No moments survive from a start with parallel spins.", "The band gap is indirect, from a point near k = (0.64, 0, 0.13) to a point near k = (0.34, 0, 0.32). At their nearest, the two edges' k-points lie 0.21 Å⁻¹ apart. The least direct gap lies at a point near k = (0.34, 0, 0.32). Here k is in the reciprocal axes of the conventional cell."]}, "run_times": {"relaxation_and_ground_state": ["r²SCAN+rVV10 single point (14 atoms, 3×3×3 k-mesh, spin-polarised): 37 s on 4 vCPUs (Intel Xeon).", "r²SCAN+rVV10 single point (14 atoms, 84 k-points): 12 s on 16 vCPUs (AMD EPYC).", "r²SCAN+rVV10 relaxation (14 atoms, 3×3×3 k-mesh, 6 steps): 10 s on 16 vCPUs (AMD EPYC).", "r²SCAN+rVV10 single point with band energies, 3 runs (14 atoms, 3×3×3 k-mesh): from 10 s (bands at 47 k-points) to 13 s (bands at 76 k-points) on 16 vCPUs (AMD EPYC), summing to 35 s.", "Together these used 18 vCPU-minutes."]}}